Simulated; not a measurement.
{"formula": "Sr5La3Mn4W4O24", "space_group": "P1", "property": "refractive index and optical absorption", "method": {"name": "r²SCAN+U by independent particles, moved to HSE06's gap, without excitons, local fields, phonons or spin–orbit coupling", "program": "dft", "known_error": "We have no test on magnets, and in our tests on 54 other crystals with direct gaps over 1.2 eV, it missed the refractive index measured below the gap by 3% on average."}, "notes": ["In a magnet one shift for all transitions is crude, and those within an ion's own shell, which colour many such crystals, are missing. If p, d or f levels of W form a band edge, spin–orbit coupling mixes them, which can brighten a weak or forbidden transition, though not one that parity forbids, and can shrink the spread between polarisations. r²SCAN+U misplaces the f levels of La, so the transitions from or to them are unreliable.", "Spin–orbit coupling, which is left out, may change the gap and this spectrum.", "The onsets share the error of HSE06's gap. In our tests on 44 magnetic insulators of 3d metals, HSE06 missed the measured gap, mostly an edge of absorption, by 0.7 eV on average, and was usually too wide.", "Coordinates of k are in the reciprocal axes of the conventional cell.", "The remaining notes are on the crystal's structure and ground state.", "The gap in r²SCAN+U may be too narrow, but a U on Mo or W can also open a gap in a crystal that is really a metal.", "The magnetic orders were compared without spin–orbit coupling, which is strong on W, and can change which is lowest.", "r²SCAN+U can choose the wrong magnetic order, or give one to a crystal that really has none."], "caution": "Some of these results are doubtful; see the notes after them.", "structure": {"cell": {"a": 8.072, "b": 8.109, "c": 9.86, "alpha": 114.73, "beta": 114.41, "gamma": 89.3}, "sites": [["Sr", "1a", 0, 0, 0], ["Sr", "1a", 0.0115, 0.5012, 0.9958], ["Sr", "1a", 0.2136, 0.7222, 0.499], ["Sr", "1a", 0.5019, 0.504, 0.9933], ["Sr", "1a", 0.7135, 0.2167, 0.4977], ["La", "1a", 0.2207, 0.2074, 0.5009], ["La", "1a", 0.5213, 0.9946, 0.0008], ["La", "1a", 0.7276, 0.7129, 0.5033], ["Mn", "1a", 0.1127, 0.1093, 0.7524], ["Mn", "1a", 0.3641, 0.8571, 0.2491], ["Mn", "1a", 0.6109, 0.6034, 0.7459], ["Mn", "1a", 0.8632, 0.3612, 0.2464], ["W", "1a", 0.1136, 0.6087, 0.7485], ["W", "1a", 0.3599, 0.3587, 0.2465], ["W", "1a", 0.6148, 0.1074, 0.7488], ["W", "1a", 0.862, 0.8576, 0.2485], ["O", "1a", 0.0492, 0.4588, 0.5125], ["O", "1a", 0.0485, 0.8295, 0.7058], ["O", "1a", 0.1096, 0.3735, 0.206], ["O", "1a", 0.1278, 0.8514, 0.2915], ["O", "1a", 0.1683, 0.3787, 0.7746], ["O", "1a", 0.1893, 0.7527, 0.9811], ["O", "1a", 0.2807, 0.1835, 0.0136], ["O", "1a", 0.3572, 0.0541, 0.7015], ["O", "1a", 0.3771, 0.5642, 0.2017], ["O", "1a", 0.3421, 0.1511, 0.2934], ["O", "1a", 0.378, 0.6782, 0.7943], ["O", "1a", 0.4524, 0.5255, 0.4793], ["O", "1a", 0.546, 0.9479, 0.5048], ["O", "1a", 0.5452, 0.3247, 0.6988], ["O", "1a", 0.5988, 0.8817, 0.2067], ["O", "1a", 0.6144, 0.3433, 0.2878], ["O", "1a", 0.6649, 0.8871, 0.7908], ["O", "1a", 0.6786, 0.2508, 0.9906], ["O", "1a", 0.7778, 0.7003, 0.017], ["O", "1a", 0.8483, 0.5535, 0.6988], ["O", "1a", 0.8797, 0.083, 0.2137], ["O", "1a", 0.8403, 0.6411, 0.296], ["O", "1a", 0.8642, 0.1666, 0.7914], ["O", "1a", 0.9531, 0.0184, 0.4849]], "relaxed_in": "r²SCAN+U (U = 1.7 eV on Mn and 3 eV on W)", "starting_structure": "a calculated one from the Materials Project"}, "values": {"refractive_index_at_long_wavelengths": 2.26, "electronic_permittivity": 5.09, "refractive_index_at_589_nm": 2.26, "refractive_index_at_589_nm_by_polarisation": {"at 20° from b": 2.16, "at 20° from a": 2.27, "nearly perpendicular to the ab plane": 2.34}, "birefringence_at_long_wavelengths": 0.027, "birefringence_at_589_nm": 0.174, "abbe_number": null, "onset_of_direct_absorption_at_1_per_μm_eV": 1.43, "onset_above_band_gap_eV": 0.28, "onset_of_direct_absorption_at_10_per_μm_eV": 4.08, "direct_absorption_at_589_nm_per_μm": 1.8, "efficiency_of_an_ideal_solar_cell_0.5_μm_thick_by_direct_absorption_percent": 24.0}, "ground_state": {"method": "r²SCAN+U", "program": "dft", "energy_above_hull_meV_per_atom": 17, "magnetic_order": "ferrimagnetic", "kind_of_order_is_decided_in_this_method": false}, "notes_on_the_results": {"notes": ["Every transition is moved down by 0.09 eV, which makes the least direct gap 1.26 eV, as in HSE06. The band gap in HSE06 is 1.14 eV, and without phonons nothing is absorbed between the two. The calculated cell is nearly 2 copies of a smaller one, whose bands it folds together, so the least direct gap here may be an indirect gap of that smaller cell.", "The transition across r²SCAN+U's least direct gap, at a point near k = (0, 0.54, −0.2) in this cell's folded zone, is forbidden or nearly so: its Kane energy 2|p|²/m is under 0.01 eV. No transition at that point up to 3.0 eV higher has a mean Kane energy of 1 eV.", "Some polarisation reaches 1 per μm at 1.41 eV, and at 1.50 eV all of them do, a spread of 0.10 eV. The first polarisation lies at 21° from c and the last at 24° from a, 79° apart.", "Up to 8 eV, the mean ε₂, smoothed by 0.1 eV, has peaks of 0.87 at 1.7 eV, 1.0 at 3.3 eV and 4.5 at 5.3 eV.", "Light of 589 nm lies above the direct gap, so the index there is the real part of a complex one, which we haven't tested and which can change fast with the wavelength. The mean index rises by 0.0895 from 656 to 486 nm, for an Abbe number of 14.1, which doesn't count, since the crystal absorbs at or near those wavelengths.", "Sunlight (AM1.5G) offers 42.8 mA/cm² above the band gap of 1.14 eV, of which a film 500 nm thick on a mirror, with no reflection at its front, absorbs 30.9 by direct transitions. With only the radiative loss of a perfect absorber with that gap, a film's efficiency would be 24.0%.", "HSE06 can hold up moments and open a false gap in a compound of a 4d or 5d metal that is really a metal, as many ruthenates and molybdates are.", "The remaining notes are on the crystal's structure and ground state.", "The lowest calculated mixture of competing phases rests on the fitted energy of W, with which that metal's compounds are usually off by 0.1 eV for each of its atoms, and seldom by over 0.3. Alloys and other metal-rich compounds of W are left out in r²SCAN+U, and one of them might lower the mixture.", "The magnetic order is undecided, since the lowest states are too close to rank with confidence.", "The gap depends on the order: in r²SCAN+U and on the same k-points, another state, with opposed spins and no net moment, has a gap that is 0.15 eV wider."]}, "run_times": {"this_property": ["HSE06 single point with band energies, 2 runs (40 atoms, 3×3×3 k-mesh, bands at 9 k-points, spin-polarised): 3.4 to 3.6 min each on 32 vCPUs (AMD EPYC).", "PBEsol+U single point, 2 runs (40 atoms, 8 k-points, spin-polarised): 47 to 52 s each on 4 vCPUs (AMD EPYC).", "PBEsol+U search for the lowest filling of the orbitals (40 atoms, 8 k-points, spin-polarised, light settings): 5.4 min on 16 vCPUs (AMD EPYC).", "r²SCAN+U single point with independent-particle optics (40 atoms, 96 k-points, 48-point k-mesh for the optics, 396 bands, k·p interpolation between the k-points, spin-polarised): 9.1 min on 16 vCPUs (AMD EPYC).", "r²SCAN+U single point with independent-particle optics (40 atoms, 96 k-points, 1 k-point for the optics, 152 empty bands, spin-polarised): 12 min on 16 vCPUs (AMD EPYC).", "Together these used 11 vCPU-hours."]}}